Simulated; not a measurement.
{"formula": "Sc4SeS3", "space_group": "P6_3/mmc", "property": "phonon-limited electrical resistivity", "method": {"name": "Harmonic phonons and their coupling to the electrons by linear response in r²SCAN, without spin–orbit coupling, and then the Boltzmann equation, whose result our own script scales to the converged plasma energy", "program": "dft", "known_error": "In our tests it gave 0.35 to 1.6 times the measured resistivities of 37 compounds, and typically 0.85 times."}, "notes": ["Se and S are ordered here on sites with like surroundings, over which a real sample may mix them at random. The resistivity is the ordered model's. Scattering by disorder is left out, and can far outweigh the phonons', so the disordered alloy's may be many times higher.", "The mesh of phonons stands for a supercell 11 Å wide. The electrons' smearing of 0.4 eV, with which the phonons were calculated, can hide a weak charge-density wave. For the sums over the Fermi surface, the phonons and their coupling were interpolated onto a much denser mesh.", "The resistivity that is given without an axis is the inverse of the conductivity's mean over directions, the mean free path is a mean too, and the plasma energy a root mean square.", "In our tests on 20 superconductors, λ in r²SCAN was typically 1.5 times the value inferred from experiment."], "caution": "Some of these results are doubtful; see the notes after them.", "structure": {"cell": {"a": 3.701, "c": 24.694}, "sites": [["Sc", "4e", 0, 0, 0.1785], ["Sc", "4f", "1/3", "2/3", 0.0642], ["Se", "2c", "1/3", "2/3", 0.25], ["S", "2a", 0, 0, 0], ["S", "4f", "1/3", "2/3", 0.6216]], "relaxed_in": "r²SCAN", "starting_structure": "a guess, made by putting other elements into another crystal's structure, and relaxing or resizing it with learned potentials"}, "values": {"resistivity_300K_microohm_cm": 58, "resistivity_by_axis_300K_microohm_cm": {"a": 47, "c": 100}, "resistivity_rise_300K_percent_per_K": 0.37, "resistivity_77K_microohm_cm": 7.5, "resistivity_of_8nm_wire_along_best_of_three_axes_300K_microohm_cm": 63, "current_weighted_mean_free_path_300K_nm": 4.4, "drude_lifetime_300K_fs": 10, "electronic_thermal_conductivity_by_wiedemann_franz_300K_W_per_m_K": 13, "plasma_energy_eV": 2.9, "plasma_energy_by_axis_eV": {"a": 3.2, "c": 2.2}, "root_mean_square_fermi_speed_1e6_m_per_s": 0.39, "states_of_both_spins_at_fermi_level_per_eV_per_atom": 0.39, "electron_phonon_coupling_lambda": 0.37, "transport_electron_phonon_coupling": 0.42, "phonon_energy_below_which_half_of_the_transport_coupling_lies_meV": 19, "phonon_energy_below_which_half_of_the_resistivity_at_77K_lies_meV": 18}, "ground_state": {"method": "r²SCAN", "program": "dft", "energy_above_hull_meV_per_atom": 12, "magnetic_order": "none"}, "notes_on_the_results": {"notes": ["The density of states is averaged over much less than 0.1 eV, and a mean over that range differs from it.", "In μΩ cm, the resistivity is 1207 times the transport coupling, λ_tr, over the square of the plasma energy in eV, times 0.94 for how fully 300 K excites the phonons, and times 1.03 for the rest: the current favours the states that scatter least, and the bands change within kT of the Fermi level. The rise with temperature and the value at 77 K are by Ziman's formula, which at 77 K lay 10 to 80% above the full Boltzmann equation in our tests.", "The wire is a square one along a, the best of three directions at right angles, whose walls scatter every electron diffusely. Wires in other directions may differ: in our two tests on cubic metals, they gave up to 7% more in NiAl, and about twice as much in ReO₃.", "The mean free path isn't scaled to the converged plasma energy, and its convergence with the mesh for the Fermi surface wasn't checked. With an eighth of the points on the mesh for the Fermi surface, the resistivity comes out 1% lower, and the wire's differs by 1%. The density of states on the mesh for the Fermi surface is 3% below the converged one, so λ is probably about as much too low. The figure that is given for the states at the Fermi level is the converged one, and not the mesh's. The phonons' own mesh wasn't refined. The phonons were calculated directly at none of the wavevectors that would double the primitive cell, so an instability there could be missed.", "The remaining notes are on the crystal's structure and ground state.", "Learned potentials relaxed some other structures of this formula and put them higher, and DFT didn't calculate them, so one may still be lower."]}, "run_times": {"this_property": ["r²SCAN single point, 2 runs (16 atoms): 6 s (36 k-points) and 23 s (338 k-points) on 4 vCPUs (Intel Xeon).", "r²SCAN relaxation (16 atoms, 200 k-points, 3 steps): 9 s on 16 vCPUs (Intel Xeon).", "r²SCAN DFPT electron–phonon coupling with its ground state, Boltzmann resistivity and Eliashberg equations (16 atoms, 243 k-points, 9-point q-mesh, 4,608-point fine k- and q-mesh): 97 min on 60 vCPUs (Intel Xeon).", "Together these used 97 vCPU-hours."]}}